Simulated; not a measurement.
{"formula": "Ba3Dy2P4S16", "space_group": "Pbcn", "property": "relaxed structure and ground state", "method": {"name": "BEEF-vdW", "program": "VASP 6.6.1", "in_general": "The crystal is relaxed with density functional theory in VASP, a plane-wave PAW code, using BEEF-vdW, a nonlocal van der Waals functional that was trained on molecules, solids and surfaces, with spin. DFT starts from a learned potential's guess (PET-MAD or PET-OMat) where that lies near the starting structure, and from the starting structure too where the guess goes far. A few collinear magnetic orders are tried wherever a moment survives, and the relaxation keeps the starting symmetry unless such an order lowers it. All this is at 0 K, for perfectly ordered crystals, without zero-point energy, spin–orbit coupling or a Hubbard U. VASP gives the energies, forces and stresses, and our own optimiser moves the atoms and the cell, with the stress corrected for the finite cutoff.", "caveats": ["Holding 4f in the core can leave false steps in formation energy against La and Lu, which keep it in the valence. We haven't measured them in BEEF-vdW. A frozen 4f shell overstates the lanthanides' contraction. In our r²SCAN tests against measured cells, insulators' volumes were typically 2% too large with Pr or Nd and 1 to 2% too small with Dy to Tm, against 0.5% too large with Y, La or Lu.", "Our PAW files hold the 4f electrons of Dy in the core, as those of a trivalent ion, so its 4f moments and levels are left out unless a method treats that shell by name."]}, "notes": ["Dy is calculated as trivalent, with its 4f electrons held in the core, so their moment and levels are left out.", "Holding 4f in the core can leave false steps in formation energy against La and Lu, which keep it in the valence. We haven't measured them in BEEF-vdW. A frozen 4f shell overstates the lanthanides' contraction. In our r²SCAN tests against measured cells, insulators' volumes were typically 2% too large with Pr or Nd and 1 to 2% too small with Dy to Tm, against 0.5% too large with Y, La or Lu."], "values": {"volume_Å3_per_atom": 26.18, "density_g_per_cm3": 3.49, "formation_energy_eV_per_atom": -1.233, "band_gap_eV": 2.48, "least_direct_gap_eV": 2.5, "magnetic_order_without_4f_moments": "none"}, "structure": {"cell": {"a": 19.504, "b": 10.456, "c": 12.837}, "sites": [["Ba", "4c", 0, 0.1147, 0.25], ["Ba", "8d", 0.2265, 0.2089, 0.6046], ["Dy", "8d", 0.073, 0.3724, 0.8877], ["P", "8d", 0.1022, 0.4953, 0.1405], ["P", "8d", 0.1309, 0.0656, 0.9513], ["S", "8d", 0.017, 0.3884, 0.0995], ["S", "8d", 0.0325, 0.1215, 0.9161], ["S", "8d", 0.0684, 0.3217, 0.6703], ["S", "8d", 0.1477, 0.0715, 0.1108], ["S", "8d", 0.1493, 0.1109, 0.3935], ["S", "8d", 0.1513, 0.4349, 0.2689], ["S", "8d", 0.1662, 0.495, 0.5153], ["S", "8d", 0.1903, 0.2107, 0.8855]], "relaxed_in": "BEEF-vdW", "starting_structure": "a measured one from the Crystallography Open Database", "before_relaxation": {"space_group": "Pbcn", "cell": {"a": 19.112, "b": 10.265, "c": 12.602}, "sites": [["Ba", "4c", 0, 0.1194, 0.25], ["Ba", "8d", 0.2277, 0.2107, 0.6114], ["Dy", "8d", 0.0734, 0.3718, 0.887], ["P", "8d", 0.1025, 0.495, 0.1398], ["P", "8d", 0.1312, 0.0615, 0.9513], ["S", "8d", 0.0157, 0.3867, 0.0996], ["S", "8d", 0.0315, 0.1185, 0.9146], ["S", "8d", 0.0692, 0.3189, 0.6683], ["S", "8d", 0.1469, 0.0691, 0.1131], ["S", "8d", 0.1502, 0.1175, 0.3944], ["S", "8d", 0.1525, 0.433, 0.2695], ["S", "8d", 0.1681, 0.4938, 0.514], ["S", "8d", 0.1925, 0.207, 0.8854]]}}, "measured": ["The calculation began from the structure of COD 4000670 (Klawitter et al., Chemistry of Materials, 2005, doi:10.1021/cm051860n)."], "notes_on_the_results": {"notes": ["Relaxed Ba₃Dy₂P₄S₁₆: space group Pbcn, 100 atoms in the primitive cell, 26.18 Å³ per atom, 3.49 g/cm³", "Neighbours: Ba1 has 8 S at 3.32 to 3.47 Å [distorted BaS₈ cube]. Ba2 has 9 S at 3.26 to 3.67 Å. Dy has 8 S at 2.76 to 3.06 Å. P1 and P2 have 4 S at 2.01 to 2.09 Å. S1 and S3 have 1 P at 2.06 to 2.07 Å, 2 Dy at 2.84 to 3.06 Å and 1 Ba at 3.41 to 3.47 Å. S2 and S6 have 1 P at 2.01 to 2.06 Å, 1 Dy at 2.76 to 2.95 Å and 1 Ba at 3.32 to 3.52 Å. S4 has 1 P at 2.07 Å and 3 Ba (1 at 3.31, 1 at 3.36 and 1 at 3.42 Å). S5 has 1 P at 2.02 Å and 2 Ba at 3.26 and 3.45 Å. S7 and S8 have 1 P at 2.04 to 2.09 Å, 1 Dy at 2.81 to 2.85 Å and 2 Ba at 3.27 to 3.67 Å. The shortest Ba–P distance is 3.95 Å.", "Formation energy: −1.233 eV per atom, from bcc Ba (space group Im-3m), hcp Dy (space group P6_3/mmc), black P (space group Cmce; measured enthalpies usually start from red P or else from white P, which lies higher) and orthorhombic S₈ (space group Fddd).", "Magnetism: no moments survive from a start with parallel spins. Dy's 4f moment is left out, since its 4f electrons are held in the core.", "Band gap (BEEF-vdW): 2.48 eV, indirect, from Γ to a point near k = (0.03, 0.23, 0.23). At their nearest, the two edges' k-points lie 0.18 Å⁻¹ apart. The least direct gap is 2.50 eV, at a point near k = (0, 0, 0.17). Here k is in the reciprocal axes of the conventional cell."]}, "run_times": {"this_calculation": ["The learned potential PET-OMat, first guess at the structure, which DFT may not use (100 atoms): 16 s on 4 vCPUs (AMD EPYC).", "VASP, BEEF-vdW single point, 2 runs (100 atoms): 28 min (4 k-points, spin-polarised, light settings) and 41 min (12 k-points) on 32 vCPUs (AMD EPYC).", "The learned potential PET-OMat, finite-difference Hessian to precondition DFT's relaxation (100 atoms): 28 s on 4 vCPUs (AMD EPYC).", "VASP, BEEF-vdW relaxation (100 atoms, 4 k-points, 3 steps): 61 min on 32 vCPUs (AMD EPYC).", "VASP, BEEF-vdW single point with band energies (100 atoms, 4 k-points, bands at 73 k-points): 3.2 h on 32 vCPUs (Intel Xeon).", "Together these used 172 vCPU-hours."]}}